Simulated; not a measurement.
{"formula": "Y6PdBr10", "space_group": "P-1", "property": "infrared spectrum", "method": {"name": "r²SCAN+rVV10, from the harmonic vibrations at Γ and the Born charges, with the response to a field in r²SCAN", "program": "dft", "known_error": "In our tests of r²SCAN on 200 measured infrared and Raman lines of 41 crystals, half of the frequencies were within 1.6% and nine in ten within 7%, soft ones worst, but no intensity was compared with a measurement."}, "notes": ["By symmetry, the optical modes are 24Ag, seen in Raman spectra alone; and 24Au, seen in infrared spectra alone.", "Only a few kinds of bond are examined in naming a mode's motion, so it may also stretch others.", "The lines are at their harmonic, transverse frequencies. Stability away from Γ wasn't calculated. Intensities are areas, averaged over directions and for a mole of the formula as it's written. A relative one has the largest as 100, and is null where symmetry forbids the line. Only the main shares of the kinetic energy are given."], "caution": "Some of these results are doubtful; see the notes after them.", "structure": {"cell": {"a": 7.213, "b": 9.058, "c": 9.062, "alpha": 108.76, "beta": 97.17, "gamma": 106.13}, "sites": [["Y", "2i", 0.0227, 0.6912, 0.9009], ["Y", "2i", 0.1254, 0.0423, 0.7455], ["Y", "2i", 0.3742, 0.1437, 0.1847], ["Pd", "1a", 0, 0, 0], ["Br", "2i", 0.0898, 0.371, 0.8206], ["Br", "2i", 0.2016, 0.7288, 0.637], ["Br", "2i", 0.2673, 0.084, 0.4645], ["Br", "2i", 0.373, 0.4702, 0.2781], ["Br", "2i", 0.4479, 0.8182, 0.0881]], "relaxed_in": "r²SCAN+rVV10", "starting_structure": "a calculated one from the Materials Project"}, "values": {"infrared_active_lines": 24, "strongest_line_cm-1": 151, "its_intensity_km_per_mol": 414, "total_intensity_km_per_mol": 2831, "highest_polar_longitudinal_frequency_cm-1": 234, "lines": [{"frequency_cm-1": 40, "symmetry": "Ag", "relative_intensity": null, "raman_active": true, "kinetic_energy": "Br 97%"}, {"frequency_cm-1": 46, "symmetry": "Au", "relative_intensity": 2, "raman_active": false, "kinetic_energy": "Br 92%"}, {"frequency_cm-1": 48, "symmetry": "Au", "relative_intensity": 2, "raman_active": false, "kinetic_energy": "Br 93%"}, {"frequency_cm-1": 49, "symmetry": "Ag", "relative_intensity": null, "raman_active": true, "kinetic_energy": "Br 60%, Y 40%"}, {"frequency_cm-1": 49, "symmetry": "Ag", "relative_intensity": null, "raman_active": true, "kinetic_energy": "Br 96%"}, {"frequency_cm-1": 56, "symmetry": "Ag", "relative_intensity": null, "raman_active": true, "kinetic_energy": "Br 97%"}, {"frequency_cm-1": 57, "symmetry": "Au", "relative_intensity": 4, "raman_active": false, "kinetic_energy": "Br 92%"}, {"frequency_cm-1": 63, "symmetry": "Ag", "relative_intensity": null, "raman_active": true, "kinetic_energy": "Br 57%, Y 43%"}, {"frequency_cm-1": 73, "symmetry": "Ag", "relative_intensity": null, "raman_active": true, "kinetic_energy": "Y 51%, Br 49%"}, {"frequency_cm-1": 74, "symmetry": "Au", "relative_intensity": 1, "raman_active": false, "kinetic_energy": "Br 71%, Y 28%"}, {"frequency_cm-1": 75, "symmetry": "Au", "relative_intensity": 2, "raman_active": false, "kinetic_energy": "Br 65%, Y 31%"}, {"frequency_cm-1": 84, "symmetry": "Ag", "relative_intensity": null, "raman_active": true, "kinetic_energy": "Br 78%, Y 22%"}, {"frequency_cm-1": 86, "symmetry": "Au", "relative_intensity": 1, "raman_active": false, "kinetic_energy": "Br 72%, Y 27%"}, {"frequency_cm-1": 86, "symmetry": "Ag", "relative_intensity": null, "raman_active": true, "kinetic_energy": "Br 77%, Y 23%"}, {"frequency_cm-1": 87, "symmetry": "Ag", "relative_intensity": null, "raman_active": true, "kinetic_energy": "Br 74%, Y 26%"}, {"frequency_cm-1": 95, "symmetry": "Au", "relative_intensity": 5, "raman_active": false, "kinetic_energy": "Br 82%, Y 17%"}, {"frequency_cm-1": 99, "symmetry": "Au", "relative_intensity": 3, "raman_active": false, "kinetic_energy": "Br 77%"}, {"frequency_cm-1": 100, "symmetry": "Ag", "relative_intensity": null, "raman_active": true, "kinetic_energy": "Br 87%"}, {"frequency_cm-1": 102, "symmetry": "Ag", "relative_intensity": null, "raman_active": true, "kinetic_energy": "Br 79%, Y 21%"}, {"frequency_cm-1": 104, "symmetry": "Au", "relative_intensity": 4, "raman_active": false, "kinetic_energy": "Br 86%"}, {"frequency_cm-1": 109, "symmetry": "Au", "relative_intensity": 0, "raman_active": false, "kinetic_energy": "Br 84%"}, {"frequency_cm-1": 109, "symmetry": "Ag", "relative_intensity": null, "raman_active": true, "kinetic_energy": "Br 92%"}, {"frequency_cm-1": 113, "symmetry": "Au", "relative_intensity": 2, "raman_active": false, "kinetic_energy": "Br 84%"}, {"frequency_cm-1": 120, "symmetry": "Ag", "relative_intensity": null, "raman_active": true, "kinetic_energy": "Br 87%"}, {"frequency_cm-1": 121, "symmetry": "Au", "relative_intensity": 0, "raman_active": false, "kinetic_energy": "Br 88%", "motion": "stretches Y–Br"}, {"frequency_cm-1": 124, "symmetry": "Ag", "relative_intensity": null, "raman_active": true, "kinetic_energy": "Br 86%"}, {"frequency_cm-1": 129, "symmetry": "Ag", "relative_intensity": null, "raman_active": true, "kinetic_energy": "Br 79%, Y 21%", "motion": "stretches Y–Br"}, {"frequency_cm-1": 137, "symmetry": "Ag", "relative_intensity": null, "raman_active": true, "kinetic_energy": "Y 51%, Br 49%", "motion": "stretches Y–Br"}, {"frequency_cm-1": 138, "symmetry": "Au", "relative_intensity": 57, "raman_active": false, "kinetic_energy": "Br 52%, Y 30%, Pd 18%", "motion": "stretches Y–Br"}, {"frequency_cm-1": 140, "symmetry": "Ag", "relative_intensity": null, "raman_active": true, "kinetic_energy": "Br 61%, Y 39%", "motion": "stretches Y–Br"}, {"frequency_cm-1": 145, "symmetry": "Au", "relative_intensity": 36, "raman_active": false, "kinetic_energy": "Y 57%, Br 31%", "motion": "stretches Y–Br"}, {"frequency_cm-1": 149, "symmetry": "Au", "relative_intensity": 69, "raman_active": false, "kinetic_energy": "Br 59%, Y 31%", "motion": "stretches Y–Br"}, {"frequency_cm-1": 149, "symmetry": "Ag", "relative_intensity": null, "raman_active": true, "kinetic_energy": "Y 50%, Br 50%", "motion": "stretches Y–Br"}, {"frequency_cm-1": 151, "symmetry": "Au", "relative_intensity": 100, "raman_active": false, "kinetic_energy": "Br 60%, Y 36%", "motion": "stretches Y–Br"}, {"frequency_cm-1": 158, "symmetry": "Au", "relative_intensity": 39, "raman_active": false, "kinetic_energy": "Y 68%, Br 23%", "motion": "stretches Y–Br"}, {"frequency_cm-1": 160, "symmetry": "Ag", "relative_intensity": null, "raman_active": true, "kinetic_energy": "Y 69%, Br 31%", "motion": "stretches Y–Br"}, {"frequency_cm-1": 163, "symmetry": "Au", "relative_intensity": 16, "raman_active": false, "kinetic_energy": "Y 67%, Br 28%", "motion": "stretches Y–Br"}, {"frequency_cm-1": 165, "symmetry": "Au", "relative_intensity": 65, "raman_active": false, "kinetic_energy": "Y 60%, Br 32%", "motion": "stretches Y–Br"}, {"frequency_cm-1": 167, "symmetry": "Au", "relative_intensity": 21, "raman_active": false, "kinetic_energy": "Y 67%, Br 20%", "motion": "stretches Y–Br"}, {"frequency_cm-1": 168, "symmetry": "Ag", "relative_intensity": null, "raman_active": true, "kinetic_energy": "Y 68%, Br 32%", "motion": "stretches Y–Br"}, {"frequency_cm-1": 175, "symmetry": "Ag", "relative_intensity": null, "raman_active": true, "kinetic_energy": "Y 73%, Br 27%", "motion": "stretches Y–Br"}, {"frequency_cm-1": 182, "symmetry": "Ag", "relative_intensity": null, "raman_active": true, "kinetic_energy": "Y 82%, Br 18%", "motion": "stretches Y–Br"}, {"frequency_cm-1": 190, "symmetry": "Au", "relative_intensity": 38, "raman_active": false, "kinetic_energy": "Y 61%, Br 38%", "motion": "stretches Y–Br"}, {"frequency_cm-1": 198, "symmetry": "Ag", "relative_intensity": null, "raman_active": true, "kinetic_energy": "Y 71%, Br 29%", "motion": "stretches Y–Br"}, {"frequency_cm-1": 211, "symmetry": "Ag", "relative_intensity": null, "raman_active": true, "kinetic_energy": "Y 91%"}, {"frequency_cm-1": 211, "symmetry": "Au", "relative_intensity": 88, "raman_active": false, "kinetic_energy": "Pd 54%, Y 44%"}, {"frequency_cm-1": 218, "symmetry": "Au", "relative_intensity": 60, "raman_active": false, "kinetic_energy": "Pd 53%, Y 46%"}, {"frequency_cm-1": 222, "symmetry": "Au", "relative_intensity": 67, "raman_active": false, "kinetic_energy": "Pd 53%, Y 46%"}]}, "ground_state": {"method": "r²SCAN+rVV10", "program": "dft", "energy_above_hull_meV_per_atom": 14, "magnetic_order": "none"}, "notes_on_the_results": {"notes": ["The second strongest line, at 211 cm⁻¹, is 88% as strong as the strongest, so a small error could make them change places.", "The Born charges, as means over directions and each element's atoms, are 2.76 for Y, −3.40 for Pd and −1.32 for Br. A line's dipole needn't follow from the mean Born charges, since their principal values run from 1.67 to 3.76 for Y, from −4.19 to −2.53 for Pd and from −2.97 to −0.47 for Br.", "The remaining notes are on the crystal's structure and ground state.", "In r²SCAN+rVV10, a gap as narrow as this crystal's is often half the real one, or less."]}, "run_times": {"this_property": ["r²SCAN+rVV10 finite-difference Γ-point phonons with their ground state (17 atoms, 80 k-points): 13 min on 16 vCPUs (Intel Xeon).", "r²SCAN DFPT permittivity and Born charges with their ground state (17 atoms, 80 k-points, 150-point k-mesh for the density and further k-points of its own for the field's response): 9.7 min on 16 vCPUs (AMD EPYC).", "Together these used 5.9 vCPU-hours."]}}